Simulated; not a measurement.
{"fragment": "cyclo[CH(SiCl2)CHCHCHCH]", "formula": "SiC5H5Cl2", "face": "NiSi(111)", "about": "Part of a network of reactions for the thermal atomic layer deposition of NiSi on itself. The slab was cut from the crystal at rev-vdW-DF2's lattice (a = 5.156, b = 3.364, c = 5.600 Å), and is 8.2 Å thick, with its lowest 57% of atoms held and Ni and Si outermost. In rev-vdW-DF2 it had the lowest surface energy, by only 1 to 3%, of 39 endings of 9 low-index faces that aren't polar, each in its smallest cell, at chemical potentials midway between those of the film's equilibria with its two neighbouring solids. In rev-vdW-DF2's tests of this slab with Cl, CO and an adatom, a finer k-mesh than the energies' moved an energy of adsorption by up to 0.01 eV (0.8%), a wider cell (where the site was the same) by 0.009 eV (0.7%), and more held layers by 0.03 eV (2.3%), where the percentages are of those energies' mean size.", "method": "Plane-wave PAW DFT. rev-vdW-DF2 made the structures and vibrations, from starts that learned potentials proposed, and r²SCAN+rVV10, optB88-vdW and RPBE are single points on those structures. optB88-vdW is close kin to rev-vdW-DF2, so their agreement shows little, and RPBE has no dispersion, so it binds large fragments too weakly. A star marks what is adsorbed. Each fragment is alone in its cell on a clean face, where a film that grows is crowded and rough. Energies are electronic, with no zero-point energy unless they say so. The slab is Ni42Si48, with its lowest 51 atoms held, in a cell of 1.16 nm² by 25 Å, with a dipole correction. Its k-mesh is 2×2 shifted for structures and 3×3 shifted for energies, which are extrapolated from a Gaussian smearing of 0.2 eV. Each energy had a search for lower electronic states. rev-vdW-DF2's also tested for a magnet, and the other methods have spin only where it found one. Free molecules and solids were relaxed in rev-vdW-DF2 too, in cells and meshes of their own, and each method has one cutoff for them and the slab. Atoms count as bonded within 1.22 times the sum of their covalent radii plus 0.1 Å, and hollows of different stacking aren't told apart. Wavenumbers are with the slab held still, so by the reduced mass the stretch of a bond to one of its atoms is too low, by up to about half where that atom is much the lighter.", "search": "The learned potential PET-MAD relaxed 112 starts, which were made by docking it at random sites. It then tried 96 changes to the lowest. Another learned potential relaxed 144 more starts. DFT relaxed 5 of the proposed structures.", "known_errors": ["Against 9 binding energies of H, O and small molecules on Ru, Rh and Ir, derived from measurements, the mean absolute error was 0.33 eV (29% of the mean size) in rev-vdW-DF2, 0.49 (43%) in r²SCAN+rVV10, 0.33 (29%) in optB88-vdW and 0.29 (25%) in RPBE. In rev-vdW-DF2, all of them were too strong. RPBE's error is mostly that of NH₃ and two alkanes, which it binds too weakly or not at all. In rev-vdW-DF2, 7 differences between them of over 0.2 eV (0.61 on average) were 25% off, and 100% had the right sign. So rev-vdW-DF2 missed our pass mark (0.2 eV and 25%, with differences under 50% off and 85% right in sign). Trends between faces are barely tested. No measured case had a halogen, a precursor or a large ligand, or was on Mo or a compound.", "A random 75 early fragments were searched again, about three times as hard and from another seed. In rev-vdW-DF2 that found a state over 0.1 eV lower (3% of a mean formation energy) in 6 of them, by at most 0.8 eV. The larger ones among them had had about 50 to 65 starts on PET-MAD, where later ones have 112."], "first_starts_that_became_something_else_on_PET-MAD": {"cyclo[CH(SiCl)CHCHCHCH]* + Cl*": 6, "[Cl][Si]1[CH]2[CH][CH][CH][CH]21* + Cl*": 2, "(Cp)* + SiCl2*": 2, "[Cl][Si]1([Cl])[CH]2[CH][CH][CH][CH]21*": 1}, "formation_energy_eV": {"reaction": "2 HCl(g) + SiH4(g) + 5 CH4(g) → cyclo[CH(SiCl2)CHCHCHCH]* + 10.5 H2(g)", "rev-vdW-DF2": 1.89, "r²SCAN+rVV10": 2.28, "optB88-vdW": 1.98, "RPBE": 4.56, "range": "2.67 eV, 100% of their mean size (0.39 eV without RPBE)", "signs": "agree"}, "in_rev-vdW-DF2": {"bonded": "Si to 1 Ni and 1 Si; Cl to 1 Si; C to 1 Ni; C to 1 Si (×3)", "bonds_to_the_slab_Å": {"Si2–Ni(s)": [2.2], "Si2–Si(s)": [2.89], "Cl3–Si(s)": [2.29], "C6–Ni(s)": [2.11], "C8–Si(s)": [1.9], "C10–Si(s)": [1.97], "C12–Si(s)": [1.94]}, "own_bonds_Å": {"Cl1–Si2": 2.08, "Si2–Cl3": 2.45, "Si2–C4": 1.89, "C4–C6": 1.53, "C6–C8": 1.55, "C8–C10": 1.55, "C4–C12": 1.54, "C10–C12": 1.55}, "bader_charge_e": -2.11, "bader_charges_e": {"Cl1": -0.74, "Si2": 1.84, "Cl3": -0.69, "C4": -0.65, "C6": -0.18, "C8": -0.62, "C10": -0.57, "C12": -0.59}, "work_function_eV": {"clean": 4.92, "with_it": 4.54}, "d_band_centre_of_the_bonded_atoms_when_clean_eV": -1.96, "largest_move_of_a_slab_atom_Å": 0.43, "poses_and_their_eV_above_it_on_the_structures_mesh": [["Si to 1 Ni and 1 Si; Cl to 1 Si; C to 1 Ni; C to 1 Si (×3)", 0.0], ["Si to 1 Ni; C to 1 Si (×3); C to 1 Ni and 1 Si", 0.08], ["Cl to 1 Si; Si to 1 Ni; C to 1 Si (×4)", 0.12], ["Si to 1 Ni; C to 1 Si (×2)", 0.17], ["Si to 1 Ni; C to 1 Si (×2)", 0.23]], "structure_Å": "Cl1 0.00 0.00 3.03; Si2 -1.40 0.74 1.68; Cl3 -3.29 -0.75 2.19; C4 -2.13 2.35 2.34; H5 -2.31 2.37 3.43; C6 -1.19 3.46 1.84; H7 -0.27 3.59 2.42; C8 -2.06 4.73 1.72; H9 -1.97 5.45 2.54; C10 -3.52 4.23 1.55; H11 -4.16 4.57 2.38; C12 -3.39 2.68 1.52; H13 -4.30 2.15 1.84; Ni(s) -1.32 0.43 -0.49; Si(s) -2.85 2.26 -0.30; Si(s) -2.97 -1.09 -0.05; Ni(s) -0.63 3.00 -0.14; Si(s) -1.37 5.26 0.03; Si(s) -4.42 4.67 -0.14"}, "run_times": ["a search for a fragment's poses with the learned potential PET-MAD (103 atoms): 976 s on 16 vCPUs (AMD EPYC).", "relaxations with a learned potential, and not DFT (103 atoms): 22 s on one shared H100.", "rev-vdW-DF2 relaxation of a slab, 6 runs (90 to 103 atoms): 40 to 165 s each on 16 vCPUs (AMD EPYC).", "rev-vdW-DF2 single point on a slab, with a search for lower electronic states, 4 runs (90 to 103 atoms): 27 to 423 s each on 16 vCPUs (AMD EPYC).", "r²SCAN+rVV10 single point on a slab, with a search for lower electronic states, 2 runs (90 to 103 atoms): 126 to 207 s each on 16 vCPUs (AMD EPYC).", "optB88-vdW single point on a slab, with a search for lower electronic states, 2 runs (90 to 103 atoms): 44 to 101 s each on 16 vCPUs (AMD EPYC).", "RPBE single point on a slab, with a search for lower electronic states, 2 runs (90 to 103 atoms): 29 to 59 s each on 16 vCPUs (AMD EPYC).", "rev-vdW-DF2 force constants of an adsorbate by finite differences in the DFT code, 3 runs (103 atoms): 556 to 757 s each on 16 vCPUs (AMD EPYC)."]}